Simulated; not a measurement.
{"formula": "RuBiSb", "space_group": "P2_1/c", "property": "relaxed structure and formation energy", "method": {"name": "r²SCAN", "program": "dft", "known_error": "On compounds other than oxides and halides in our tests, it missed measured formation enthalpies by 0.06 eV per atom and volumes by 1.6% on average. Its competing phases and elements may have used any of our builds. Put on one zero, their energies agreed within 0.13 meV per atom in nine of ten, but about one magnetic run in fifty ended in another state."}, "notes": ["A learned potential took the relaxation's first steps, and DFT finished it. No distortion of lower symmetry was looked for, except any that an order of spins or orbitals brings, so the crystal may be unstable against one.", "The values with spin–orbit coupling rest on a further run, with no atom moved. All the others leave it out. In our tests on four compounds of Pb, formation energies lay 0.12 eV per atom below measured enthalpies on average without the coupling, and 0.03 below with it.", "The hull is built from a list of measured and predicted phases of these elements, in the same method. Most of those were relaxed by a learned potential and then loosely by DFT, which in a few left the potential's cell as it was.", "In our tests the cohesive energies of 22 transition metals missed by 0.4 eV per atom on average, and a compound carries its elements' errors in proportion.", "Without spin–orbit coupling, which lowers free atoms of Tl, Pb, Bi and Po, the cohesive energy is too high.", "Our list of phases has no other structure of this formula, so none was compared.", "Its two gaps alone don't show whether spin–orbit coupling has inverted the bands.", "Without spin–orbit coupling, the gap in r²SCAN of a compound of Pb, Bi or Po can be far wider than the real one, as it is in PbTe and Bi₂Te₃."], "caution": "Some of these results are doubtful; see the notes after them.", "structure": {"cell": {"a": 6.55, "b": 6.838, "c": 6.922, "beta": 118.2}, "sites": [["Ru", "4e", 0.2414, 0.0061, 0.4929], ["Bi", "4e", 0.3403, 0.6416, 0.6773], ["Sb", "4e", 0.1553, 0.145, 0.8075]], "relaxed_in": "r²SCAN", "before_relaxation": {"source": "a calculated one from the Alexandria database", "space_group": "P2_1/c", "cell": {"a": 6.572, "b": 6.874, "c": 6.972, "beta": 118.08}, "sites": [["Ru", "4e", 0.2415, 0.0061, 0.4923], ["Bi", "4e", 0.3399, 0.6416, 0.6756], ["Sb", "4e", 0.1548, 0.1474, 0.8059]]}}, "values": {"formation_energy_eV_per_atom": -0.101, "energy_above_hull_meV_per_atom": 42, "cohesive_energy_eV_per_atom": 3.81, "band_gap_eV": 0.06, "gap_is_direct": false, "least_direct_gap_eV": 0.3, "density_g_per_cm3": 10.5, "volume_Å3_per_atom": 22.77, "magnetic_order": "none", "formation_energy_with_spin_orbit_eV_per_atom": -0.069, "band_gap_with_spin_orbit_eV": 0.16, "least_direct_gap_with_spin_orbit_eV": 0.39, "dimensions_of_bonding": 3, "is_polar": false, "nearest_neighbours_Å": {"Ru–Sb": 2.64, "Ru–Bi": 2.74}, "neighbours": {"Ru": "3 Sb (1 at 2.64, 1 at 2.65 and 1 at 2.67 Å), 3 Bi (1 at 2.74, 1 at 2.75 and 1 at 2.77 Å) and 1 Ru at 3.21 Å", "Bi": "3 Ru (1 at 2.74, 1 at 2.75 and 1 at 2.77 Å) and 3 Sb (1 at 2.99, 1 at 3.26 and 1 at 3.30 Å)", "Sb": "3 Ru (1 at 2.64, 1 at 2.65 and 1 at 2.67 Å) and 3 Bi (1 at 2.99, 1 at 3.26 and 1 at 3.30 Å)"}, "shortest_distances_of_other_pairs_Å": {"Sb–Sb": 3.75, "Bi–Bi": 3.77}, "lowest_mixture_of_other_formulas": [{"formula": "RuSb2", "space_group": "Pnnm", "share_of_atoms": 0.5, "formation_energy_eV_per_atom": -0.286, "structure_is_from": "the Materials Project"}, {"formula": "Bi", "share_of_atoms": 0.333}, {"formula": "Ru", "share_of_atoms": 0.167}], "energy_above_that_mixture_meV_per_atom": 42}, "notes_on_the_results": {"notes": ["With a gap as narrow as this crystal's, r²SCAN can put the wrong valley lowest, as it does in Ge.", "The formation energy is relative to hcp Ru, rhombohedral Bi and rhombohedral Sb.", "No lower state came from starting with parallel spins.", "The band gap is indirect, from the zone-boundary point k = (0, 0.5, 0) to a point near k = (0.56, 0.01, −0.28). The least direct gap lies at a point near k = (0.35, 0, 0.22). Here k is in the reciprocal axes of the conventional cell."]}, "run_times": {"relaxation_and_ground_state": ["The learned potential PET-MAD, first guess at the structure, which DFT may not use (12 atoms): 14 s on 4 vCPUs (AMD EPYC).", "r²SCAN single point, 3 runs (12 atoms): from 15 s (120 k-points, light settings) to 18 s (5×5×5 k-mesh) on 4 vCPUs (AMD EPYC), summing to 50 s.", "r²SCAN single point, 4 runs (12 atoms): from 6 s (120 k-points, spin-polarised, light settings) to 15 s (336 k-points) on 16 vCPUs (AMD EPYC), summing to 43 s.", "r²SCAN relaxation (12 atoms, 72 k-points, 6 steps): 13 s on 16 vCPUs (AMD EPYC).", "r²SCAN single point with band energies, 3 runs (12 atoms, 180 k-points): from 10 s (bands at 17 k-points) to 23 s (bands at 259 k-points) on 16 vCPUs (AMD EPYC), summing to 50 s.", "r²SCAN+SOC single point with band energies, 2 runs (12 atoms, 5×5×5 k-mesh): 24 s (with a search for the band edges over many further k-points) and 31 s (bands at 16 k-points) on 16 vCPUs.", "Together these used 47 vCPU-minutes."]}}